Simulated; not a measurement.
{"film": "amorphous Ga₂O₃", "gas": "N₂", "method": "Plane-wave PAW DFT in VASP 6.6.1, at Γ, in fixed periodic cells with one neutral molecule or atom of the gas. The learned potential PET-MAD-S 1.6, with D3, proposed the sites and paths, and chose the optimiser's steps. Any structure here was then relaxed on r²SCAN+rVV10's own forces, with a cutoff of 400 eV and VASP's standard PAW datasets for most non-metals. Those settings also gave the vibrations, and leave multiple bonds such as N₂'s about 1% too long. Energies are single points at those structures, with more accurate datasets and a cutoff of 600 eV, in r²SCAN+rVV10, rev-vdW-DF2, PBE0-D3(BJ) and r²SCAN. The last lacks long-range dispersion, and any of them may prefer another site or path than the first's. Spin is assumed to be absent. Energies have no zero-point or thermal term, unless they say so.", "cells": "The film is modelled by 6 periodic cells, with no surface, which were chosen from 8 for a low energy and a wide gap. First the learned potential PET-MAD-S 1.6 quenched them from the melt at a median of about 50 K/ps, with springs to keep hot anions from pairing. r²SCAN, in an earlier build of our DFT code, then aged each by keeping whichever of over 100 local disturbances lowered it, and r²SCAN+rVV10 relaxed it to zero stress. This case tried 5 of them, with their atoms relaxed again in VASP.", "check_against_measurements": "This case has no verdict of its own. r²SCAN+rVV10's medians, with zero-point energy, were compared with measurements by marks that were set beforehand. For He, Ne, H₂, O₂, Ar and N₂ in plain, melt-quenched amorphous SiO₂ they're 0.07 eV from silica glass's heats of solution on average, and five bind too strongly. That passes the mark of 0.1 eV, but is 64% of their mean size, so it shows little more than that they're small. SiO₂ of ordinary density that was built by bond switching does the same.", "known_errors": "These are in r²SCAN+rVV10, with percentages of the values' mean size. A case's cells scatter by 0.12 eV (33%) on average, as a standard deviation, so a median of five is itself rough. In cells of 22 films, nearly all of light elements, eight k-points, relaxing at the final settings, or single points in a second code (our DFT code) each moved the value by at most 0.006 eV (under 2%) on average, as did eight copies of the cell with one molecule, in the learned potential. A harder search from another seed found a site more than 0.05 eV lower in 1 of 30 cells, by 0.38 eV (57% of that one).", "film_alone": {"atoms_in_a_cell": {"Ga": 42, "O": 63}, "density_g_per_cm3": 5.38, "median_gap_at_Γ_eV": {"r²SCAN+rVV10": 2.44, "rev-vdW-DF2": 1.9, "PBE0-D3(BJ)": 4.38, "r²SCAN": 2.48}}, "definitions": "A cell's energy of solution is that of moving one molecule or atom from the vacuum to the lowest site found in that cell, and is negative where it binds. The gas has to stay whole, with no new covalent bond, though it may bind to a metal's ion, and H₂O, NH₃, HF and H₂ to any cation. The potential relaxed it from dozens of starts in each cell, and r²SCAN+rVV10 from the lowest few of those. A real film also has rare sites that cells so small lack, which could hold the first of a gas more tightly. The gas's vibrations are harmonic, with the film held. One whose force constant is negative or under 0.05 eV/Å² is listed as soft, and is raised to that wherever it's used. The film's strain energy is that of its atoms as they stand, with the gas taken away, minus the relaxed film's. Two of the film's atoms count as bonded up to 0.33 Å beyond their covalent radii's sum, but not a metal to a metal, Si or Ge, nor two cations that only share an edge. A bond is listed as broken or made only if their distance also changes by more than 0.5 Å.", "cells_with_a_value": 5, "free_gas_in_r²SCAN+rVV10": {"bonds_Å": [1.111], "wavenumbers_per_cm": [2500]}, "median_energy_of_solution_eV": {"r²SCAN+rVV10": 0.87, "rev-vdW-DF2": 1.12, "PBE0-D3(BJ)": 0.93, "r²SCAN": 1.24}, "methods_with_dispersion_agree": {"on_the_sign": true, "spread_eV": 0.25, "as_a_percent_of_r²SCAN+rVV10's": 29}, "r²SCAN+rVV10's_median_with_the_gas's_zero-point_energy_eV": 0.93, "by_cell": {"cell 1": {"energy_above_the_free_gas_eV": {"r²SCAN+rVV10": 0.17, "rev-vdW-DF2": 0.35, "PBE0-D3(BJ)": 0.25, "r²SCAN": 0.53}, "r²SCAN+rVV10": {"zero-point_energy_above_the_free_gas's_eV": 0.05, "gas's_wavenumbers_per_cm": [100, 130, 170, 190, 240, 2470], "gas's_bonds_Å": [1.113], "nearest_contacts_Å": "N···O 2.57, N···O 2.73, N···O 2.81, N···O 2.83, N···O 2.83, N···Ga 2.85", "gas's_Bader_charge": -0.06, "from_its_centre_to_the_untouched_film's_nearest_atom_Å": 2.56, "film's_largest_move_Å": "O 0.22", "film's_strain_energy_eV": 0.09, "film's_bonds_changed": "none", "gas's_atoms_from_its_centre_Å": "N -0.08 -0.38 0.40; N 0.08 0.38 -0.40", "film's_atoms_within_4_Å_of_that_centre": "O 1.83 -2.08 0.09; O -2.34 -0.34 -1.45; O 0.93 -1.25 -2.53; O 2.19 0.07 2.03; O 1.10 2.56 1.24; O -2.27 1.49 1.39; Ga -2.96 0.88 -0.29; O -0.62 0.58 3.01; Ga -0.56 2.32 2.17; Ga 0.81 -0.48 3.10; Ga 2.48 -1.48 -1.53; Ga -2.71 -1.91 -0.63; O 1.39 2.52 -1.82; O -2.87 -1.40 1.20; O -1.39 -3.14 -1.16; Ga 2.84 -1.75 1.70; Ga -0.16 -2.80 -2.48; Ga -2.45 0.05 2.87; O 1.19 -2.29 2.81; Ga 1.19 3.63 -0.31; O 3.57 -0.04 -1.59; Ga 2.77 1.96 2.05"}}, "cell 2": {"energy_above_the_free_gas_eV": {"r²SCAN+rVV10": 0.78, "rev-vdW-DF2": 1.01, "PBE0-D3(BJ)": 0.89, "r²SCAN": 1.15}, "r²SCAN+rVV10": {"zero-point_energy_above_the_free_gas's_eV": 0.07, "gas's_wavenumbers_per_cm": [130, 180, 220, 260, 330, 2460], "gas's_bonds_Å": [1.113], "nearest_contacts_Å": "N···O 2.37, N···O 2.50, N···Ga 2.60, N···O 2.65, N···O 2.69, N···O 2.71", "gas's_Bader_charge": -0.1, "from_its_centre_to_the_untouched_film's_nearest_atom_Å": 2.36, "film's_largest_move_Å": "O 0.43", "film's_strain_energy_eV": 0.34, "film's_bonds_changed": "none", "gas's_atoms_from_its_centre_Å": "N 0.19 0.23 0.47; N -0.19 -0.23 -0.47", "film's_atoms_within_4_Å_of_that_centre": "O 2.50 0.61 0.16; O -1.55 1.64 1.59; O -1.92 -1.50 1.42; O 0.32 -2.84 -0.09; Ga -1.51 -2.44 -0.10; O 0.87 -1.67 2.28; O -0.22 0.50 -3.02; O 0.09 2.92 -0.94; Ga -2.73 0.17 1.73; Ga -0.92 3.06 0.56; Ga -1.95 -0.31 -2.62; O -2.47 -1.65 -1.42; Ga -0.68 2.21 -2.39; O 2.16 -1.43 -2.15; O 0.97 2.76 1.80; Ga -0.32 1.55 3.06; Ga 2.55 2.28 0.93; O -2.42 1.50 -2.18; Ga 3.36 -0.73 1.11; Ga 1.05 -2.97 -1.76; O -3.60 0.41 0.08; Ga -0.92 -1.85 3.02; Ga 3.36 0.09 -1.60; Ga 0.91 -0.79 -3.54; O -0.14 -2.27 -3.02; O -1.56 -0.04 3.47; Ga 1.41 -3.27 1.46; O 1.11 0.56 3.67"}}, "cell 3": {"energy_above_the_free_gas_eV": {"r²SCAN+rVV10": 0.87, "rev-vdW-DF2": 1.18, "PBE0-D3(BJ)": 1.01, "r²SCAN": 1.24}, "r²SCAN+rVV10": {"zero-point_energy_above_the_free_gas's_eV": 0.06, "gas's_wavenumbers_per_cm": [120, 170, 220, 270, 300, 2460], "gas's_bonds_Å": [1.113], "nearest_contacts_Å": "N···O 2.48, N···O 2.51, N···O 2.53, N···O 2.61, N···Ga 2.69, N···Ga 2.85", "gas's_Bader_charge": -0.09, "from_its_centre_to_the_untouched_film's_nearest_atom_Å": 0.77, "film's_largest_move_Å": "O 1.87", "film's_strain_energy_eV": 0.34, "film's_bonds_changed": {"broken": {"Ga–O": 7}, "made": {"Ga–O": 7}}, "gas's_atoms_from_its_centre_Å": "N 0.34 -0.25 0.36; N -0.34 0.25 -0.36", "film's_atoms_within_4_Å_of_that_centre": "O 2.15 -0.48 -1.39; O -1.82 -1.68 -0.84; O 0.67 2.53 -0.16; O -1.37 -1.19 2.10; Ga -0.33 -2.75 -0.97; O -0.99 1.99 1.92; Ga 2.97 0.26 0.06; Ga -1.15 0.48 2.83; Ga -1.15 2.88 0.37; O 2.53 1.15 1.59; O 0.87 1.55 -2.68; O -3.19 0.20 0.38; Ga -2.76 -1.54 0.82; O 0.39 -3.27 0.64; Ga -0.99 1.67 -2.80; O -1.84 2.55 -1.43; Ga -0.17 -2.60 2.28; Ga 1.73 2.81 1.31; O 1.22 -2.84 -1.94; O -1.76 0.05 -3.30; Ga -2.78 -1.05 -2.27; Ga 2.13 0.25 -3.08; O 1.43 -1.88 3.02; Ga 2.87 -2.31 -1.14; Ga 1.22 3.26 -1.79; O 3.66 -1.40 0.37"}}, "cell 4": {"energy_above_the_free_gas_eV": {"r²SCAN+rVV10": 0.94, "rev-vdW-DF2": 1.12, "PBE0-D3(BJ)": 1.08, "r²SCAN": 1.33}, "r²SCAN+rVV10": {"zero-point_energy_above_the_free_gas's_eV": 0.06, "gas's_wavenumbers_per_cm": [140, 170, 210, 230, 270, 2480], "gas's_bonds_Å": [1.112], "nearest_contacts_Å": "N···O 2.51, N···O 2.59, N···O 2.63, N···O 2.69, N···O 2.69, N···O 2.69", "gas's_Bader_charge": -0.07, "from_its_centre_to_the_untouched_film's_nearest_atom_Å": 2.19, "film's_largest_move_Å": "O 0.48", "film's_strain_energy_eV": 0.39, "part_of_that_which_stays_once_the_film_is_relaxed_without_the_gas_eV": 0.04, "film's_bonds_changed": {"broken": {"Ga–O": 1}, "made": {"Ga–O": 1}}, "gas's_atoms_from_its_centre_Å": "N 0.23 -0.43 -0.27; N -0.23 0.43 0.27", "film's_atoms_within_4_Å_of_that_centre": "O 1.43 -1.13 1.82; O -1.22 0.40 -2.30; O -1.65 -2.18 -0.59; O 1.98 1.06 -1.67; Ga 0.51 0.88 -2.84; Ga -1.05 -1.51 -2.40; Ga -0.14 -1.36 2.70; O 0.28 3.02 -0.23; O -3.05 0.31 0.13; Ga 2.01 2.37 -0.36; O -1.91 -1.11 2.33; O -1.46 1.71 2.29; O 2.32 1.86 1.33; Ga 1.99 0.54 2.63; Ga -0.71 3.06 1.32; O 0.71 -1.06 -3.19; Ga -2.88 0.51 1.99; Ga 2.26 -2.56 1.01; O 3.27 -1.41 -0.25; O 0.37 0.31 3.60; O 1.11 -3.47 -0.25; Ga -3.27 -1.65 0.22; Ga -0.71 -3.60 0.20; Ga 3.41 -0.12 -1.58; Ga -2.18 1.95 -2.60; O -2.52 2.85 -0.94; O -0.56 -3.31 2.05"}}, "cell 5": {"energy_above_the_free_gas_eV": {"r²SCAN+rVV10": 0.89, "rev-vdW-DF2": 1.22, "PBE0-D3(BJ)": 0.93, "r²SCAN": 1.25}, "r²SCAN+rVV10": {"zero-point_energy_above_the_free_gas's_eV": 0.07, "gas's_wavenumbers_per_cm": [130, 170, 240, 250, 290, 2470], "gas's_bonds_Å": [1.112], "nearest_contacts_Å": "N···O 2.47, N···O 2.59, N···O 2.61, N···Ga 2.68, N···O 2.71, N···Ga 2.76", "gas's_Bader_charge": -0.08, "from_its_centre_to_the_untouched_film's_nearest_atom_Å": 2.12, "film's_largest_move_Å": "O 0.53", "film's_strain_energy_eV": 0.51, "film's_bonds_changed": "none", "gas's_atoms_from_its_centre_Å": "N -0.27 -0.46 0.17; N 0.27 0.46 -0.17", "film's_atoms_within_4_Å_of_that_centre": "O 2.51 -0.28 0.56; O -1.74 0.27 -1.98; O -2.43 0.56 1.17; O 0.47 -0.96 2.62; O -0.59 -2.53 -1.62; Ga 2.65 1.55 0.34; Ga -2.97 0.70 -0.60; O 0.81 -0.21 -3.02; Ga -0.42 1.20 -2.87; O 1.80 1.64 2.04; O -1.10 2.91 0.75; Ga -0.54 -2.43 2.08; Ga -2.08 -1.57 -2.07; Ga 2.29 -1.04 2.23; Ga 0.56 2.99 1.60; O -0.21 2.83 -2.01; Ga 2.99 -1.80 -0.35; O 0.34 -3.40 0.89; O -2.35 -2.10 1.66; Ga 0.87 -2.12 -2.79; Ga -2.05 2.07 2.15; O 1.74 3.19 0.03; O -3.44 -1.16 -0.90; O 3.29 1.27 -1.40; O -0.46 2.24 3.09; Ga -0.17 0.58 3.82; Ga -1.50 3.53 -0.92; O 2.41 -2.51 -1.88"}}}, "run_times": ["r²SCAN+rVV10 relaxation and vibrations of the free gas, in VASP (2 atoms): 443 s on 16 vCPUs (Intel Xeon).", "single points in r²SCAN+rVV10, then rev-vdW-DF2, then r²SCAN, then PBE0-D3(BJ), in VASP, 16 runs (2 to 107 atoms): 156 to 6,705 s each on 16 vCPUs (AMD EPYC, Intel Xeon).", "r²SCAN+rVV10 relaxation of the film alone, in VASP, 14 runs (105 atoms): 362 to 3,543 s each on 16 vCPUs (AMD EPYC, Intel Xeon).", "the search for sites and paths with the learned potential PET-MAD-S 1.6, 5 runs (107 atoms): 10,016 to 12,036 s each on 16 vCPUs (AMD EPYC).", "r²SCAN+rVV10 relaxation of the gas at a site, in VASP, 10 runs (107 atoms): 447 to 876 s each on 16 vCPUs (AMD EPYC, Intel Xeon).", "r²SCAN+rVV10 search for the saddle at a top, in VASP, 28 runs (107 atoms): 601 to 3,570 s each on 16 vCPUs (AMD EPYC, Intel Xeon).", "r²SCAN+rVV10 relaxations from both sides of the highest top, in VASP, 5 runs (107 atoms): 2,918 to 5,725 s each on 16 vCPUs (AMD EPYC, Intel Xeon).", "single points in r²SCAN+rVV10, in VASP, 10 runs (105 atoms): 522 to 1,368 s each on 16 vCPUs (AMD EPYC).", "r²SCAN+rVV10 vibrations of the gas in the held film, in VASP, 10 runs (107 atoms): 1,238 to 3,296 s each on 16 vCPUs (AMD EPYC, Intel Xeon)."]}